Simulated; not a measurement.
{"formula": "Rh2SbAs", "space_group": "Pmn2_1", "property": "plasma frequency and Fermi velocity", "method": {"name": "r²SCAN", "program": "The DFT code and BoltzTraP2 26.3.1", "known_error": "In our tests on 28 metals, its plasma frequencies missed the measured ones by 13% in the median and were mostly too high, most of all in the magnets Fe and FeSn, at 1.7 and 2.6 times the measured."}, "notes": ["BoltzTraP2 interpolated the bands from 630 irreducible k-points. The sums over the Fermi surface are at 300 K, without spin–orbit coupling. The plasma frequency is Drude's, unscreened. All electrons are taken to have one mean free path λ, which isn't calculated. Correlations that make electrons heavier are left out."], "values": {"plasma_frequency_eV": 3.23, "rms_fermi_velocity_1e5_m_per_s": 4.18, "resistivity_times_mean_free_path_1e-16_ohm_m2": 22.0, "lowest_plasma_frequency_eV": 2.49, "highest_plasma_frequency_eV": 3.63, "resistivity_times_mean_free_path_along_best_axis_1e-16_ohm_m2": 17.2, "resistivity_times_mean_free_path_along_worst_axis_1e-16_ohm_m2": 36.9}, "structure": {"cell": {"a": 3.715, "b": 5.92, "c": 6.221}, "sites": [["Rh", "2a", 0, 0.2303, 0], ["Rh", "2a", 0, 0.7628, 0.109], ["Sb", "2a", 0, 0.5513, 0.7173], ["As", "2a", 0, 0.0534, 0.391]], "relaxed_in": "r²SCAN", "starting_structure": "a calculated one from the Open Quantum Materials Database"}, "ground_state": {"method": "r²SCAN", "program": "dft", "energy_above_hull_meV_per_atom": 35, "magnetic_order": "none"}, "notes_on_the_results": {"notes": ["The plasma frequency is 3.63 eV along a, 3.45 along c and 2.49 along b, with a root mean square of 3.23. On their own k-mesh, these sums have 0.39 states per eV and atom at the Fermi level.", "The resistivity times λ is 17.2 × 10⁻¹⁶ Ω m² along a, 19.6 along c and 36.9 along b, with a harmonic mean of 22.0."]}, "run_times": {"this_property": ["r²SCAN single point with band energies (8 atoms, 320 k-points, bands at 105 k-points): 28 s on 4 vCPUs (AMD EPYC).", "r²SCAN single point with band energies, 4 runs (8 atoms, 320 k-points): from 15 s (bands at 252 k-points) to 24 s (bands at 320 k-points) on 16 vCPUs (AMD EPYC), summing to 74 s.", "BoltzTraP2, band interpolation and Boltzmann transport, 3 runs (8 atoms, 4 bands): from 4 s (105 irreducible k-points) to 5 s (630 irreducible k-points) on 4 vCPUs (AMD EPYC), summing to 14 s.", "Together these used 23 vCPU-minutes."]}}